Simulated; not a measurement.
{"series": "Gases through monolayer 1H-WSe₂ with two Se vacancies, one in each face and as close as they can be", "what_changes": "the gas", "about": "These values are gathered from the members' own records, and the series may have further members that aren't given here. A pair of members is compared in the methods that have both. The methods disagree on it if two put it in opposite orders, each by more than any stated margin, and it's otherwise too close to tell if one is within that margin. Signs are counted likewise. A percentage is null where the mean size is within the margin. Agreement between methods doesn't show that they're right.", "quantities": [{"quantity": "the highest saddle on the lowest way through that was found, over the free gas and the empty sheet (negative where it's no barrier to a molecule that comes from the gas), in eV", "methods_and_checks": ["Plane-wave PAW DFT in VASP 6.6.1, on a neutral, free-standing sheet. r²SCAN+rVV10 (in TaS₂ and NbS₂, rev-vdW-DF2) relaxed the minima and paths, which the learned potential PET-MAD-S 1.6 proposed, and the other functionals are single points at its structures. Energies are static, with no zero-point terms. This kind missed four of its five marks against measurements, in r²SCAN+rVV10, one of them only for want of two rates. The barriers out of bilayer silica's cage for Ar, Kr and Xe are 1% under, 11% over and 22% over those that we infer from release temperatures on Ru (Zhong et al., Adv. Funct. Mater. 29, 1806583), so their rise from Ar to Xe is 57% too steep. Ten wells on graphene are 19% deeper in all than values scaled from graphite's, and neon's twice as deep. Three wells' heights are within 4%. Of twelve measured limits on rates through perfect sheets, ten are met, and for two we have no rate. We found no measured barrier for a known vacancy, boundary or hole, so those are unchecked. The search can miss a lower path or minimum. Eight random cases were searched again, harder and from another seed: seven gave the same within 2 meV, and one a top 16% higher. In cells 1.8 times as large, three cases on graphene and h-BN had tops and wells within 7%. The other functionals are at the main one's lattice constant, so part of their spread is strain. In graphene and h-BN, RPBE gains about 0.8 eV for each Å by which the sheet's bonds lengthen in all, which can be most of a low barrier, and rev-vdW-DF2 a third of that. On the chalcogenides that turns the relaxations' noise into up to 0.01 eV, or all of helium's well. "], "members": [{"member": "H₂", "note": "The gas bonds to the opening on its way, so it may stay there, and block it or react further, instead of passing. On the way one of the gas's own bonds stretches to 2.1 Å, and then forms again. The search met a minimum in which the gas has broken, 0.45 eV under the free gas in r²SCAN+rVV10, which includes any change in the sheet's own form.", "r²SCAN+rVV10": 1.06, "HSE06+D3(BJ)": 0.94, "rev-vdW-DF2": 1.06, "RPBE+D3(0)": 1.02}, {"member": "He", "r²SCAN+rVV10": 4.14, "HSE06+D3(BJ)": 4.15, "rev-vdW-DF2": 4.11, "RPBE+D3(0)": 4.36}, {"member": "H₂O", "note": "There is no barrier to give, as the learned potential found no way on which the gas came through whole and left the sheet's atoms in their places. DFT didn't test that. The search met a minimum in which the gas has broken, 2.26 eV under the free gas in r²SCAN+rVV10, which includes any change in the sheet's own form. The barrier to that wasn't calculated."}, {"member": "HF", "note": "There is no barrier to give, as the learned potential found no way on which the gas came through whole and left the sheet's atoms in their places. DFT didn't test that. The search met a minimum in which the gas has broken, 0.82 eV under the free gas in r²SCAN+rVV10, which includes any change in the sheet's own form. The barrier to that wasn't calculated."}, {"member": "Ne", "r²SCAN+rVV10": 4.75, "HSE06+D3(BJ)": 4.69, "rev-vdW-DF2": 4.9, "RPBE+D3(0)": 5.35}, {"member": "O₂", "note": "There is no barrier to give, as the learned potential found no way on which the gas came through whole and left the sheet's atoms in their places. DFT didn't test that. The search met a minimum in which the gas has broken, 8.90 eV under the free gas in r²SCAN+rVV10, which includes any change in the sheet's own form. The barrier to that wasn't calculated. 1 of the proposed minima didn't relax in DFT, and could be lower."}, {"member": "Ar", "r²SCAN+rVV10": 5.52, "HSE06+D3(BJ)": 5.06, "rev-vdW-DF2": 5.55, "RPBE+D3(0)": 6.16}], "agreement": {"margin": 0.05, "all methods": {"on_each_member's_sign": {"agree": 4, "disagree": 0}, "on_each_pair's_order": {"agree": 6, "disagree": 0}}, "HSE06+D3(BJ) against r²SCAN+rVV10": {"on_each_member's_sign": {"agree": 4, "disagree": 0}, "on_each_pair's_order": {"agree": 6, "disagree": 0}, "mean_difference": -0.157, "mean_absolute_difference_as_percent_of_the_mean_size": 4.2, "mean_absolute_difference_in_changes_between_members_as_percent_of_their_mean_size": 10.5}, "rev-vdW-DF2 against r²SCAN+rVV10": {"on_each_member's_sign": {"agree": 4, "disagree": 0}, "on_each_pair's_order": {"agree": 6, "disagree": 0}, "mean_difference": 0.0375, "mean_absolute_difference_as_percent_of_the_mean_size": 1.4, "mean_absolute_difference_in_changes_between_members_as_percent_of_their_mean_size": 4.1}, "RPBE+D3(0) against r²SCAN+rVV10": {"on_each_member's_sign": {"agree": 4, "disagree": 0}, "on_each_pair's_order": {"agree": 6, "disagree": 0}, "mean_difference": 0.355, "mean_absolute_difference_as_percent_of_the_mean_size": 9.7, "mean_absolute_difference_in_changes_between_members_as_percent_of_their_mean_size": 17.3}}}, {"quantity": "the lowest unbonded minimum that was found at the opening before any hump of the way through, from above, over the free gas and the empty sheet (negative where it binds), in eV", "methods_and_checks": ["Plane-wave PAW DFT in VASP 6.6.1, on a neutral, free-standing sheet. r²SCAN+rVV10 (in TaS₂ and NbS₂, rev-vdW-DF2) relaxed the minima and paths, which the learned potential PET-MAD-S 1.6 proposed, and the other functionals are single points at its structures. Energies are static, with no zero-point terms. This kind missed four of its five marks against measurements, in r²SCAN+rVV10, one of them only for want of two rates. The barriers out of bilayer silica's cage for Ar, Kr and Xe are 1% under, 11% over and 22% over those that we infer from release temperatures on Ru (Zhong et al., Adv. Funct. Mater. 29, 1806583), so their rise from Ar to Xe is 57% too steep. Ten wells on graphene are 19% deeper in all than values scaled from graphite's, and neon's twice as deep. Three wells' heights are within 4%. Of twelve measured limits on rates through perfect sheets, ten are met, and for two we have no rate. We found no measured barrier for a known vacancy, boundary or hole, so those are unchecked. The search can miss a lower path or minimum. Eight random cases were searched again, harder and from another seed: seven gave the same within 2 meV, and one a top 16% higher. In cells 1.8 times as large, three cases on graphene and h-BN had tops and wells within 7%. The other functionals are at the main one's lattice constant, so part of their spread is strain. In graphene and h-BN, RPBE gains about 0.8 eV for each Å by which the sheet's bonds lengthen in all, which can be most of a low barrier, and rev-vdW-DF2 a third of that. On the chalcogenides that turns the relaxations' noise into up to 0.01 eV, or all of helium's well. "], "members": [{"member": "H₂", "r²SCAN+rVV10": -0.076, "HSE06+D3(BJ)": -0.115, "rev-vdW-DF2": -0.088, "RPBE+D3(0)": -0.118}, {"member": "He", "r²SCAN+rVV10": -0.021, "HSE06+D3(BJ)": -0.028, "rev-vdW-DF2": -0.035, "RPBE+D3(0)": -0.045}, {"member": "H₂O", "r²SCAN+rVV10": -0.272, "HSE06+D3(BJ)": -0.283, "rev-vdW-DF2": -0.249, "RPBE+D3(0)": -0.332}, {"member": "HF", "r²SCAN+rVV10": -0.33, "HSE06+D3(BJ)": -0.31, "rev-vdW-DF2": -0.31, "RPBE+D3(0)": -0.4}, {"member": "Ne", "r²SCAN+rVV10": -0.086, "HSE06+D3(BJ)": -0.054, "rev-vdW-DF2": -0.06, "RPBE+D3(0)": -0.069}, {"member": "O₂", "r²SCAN+rVV10": -0.173, "HSE06+D3(BJ)": -0.159, "rev-vdW-DF2": -0.172, "RPBE+D3(0)": -0.168}, {"member": "Ar", "r²SCAN+rVV10": -0.153, "HSE06+D3(BJ)": -0.194, "rev-vdW-DF2": -0.147, "RPBE+D3(0)": -0.165}], "agreement": {"margin": 0.02, "all methods": {"on_each_member's_sign": {"agree": 7, "disagree": 0}, "on_each_pair's_order": {"agree": 19, "disagree": 1, "too_close_to_tell": 1}}, "HSE06+D3(BJ) against r²SCAN+rVV10": {"on_each_member's_sign": {"agree": 7, "disagree": 0}, "on_each_pair's_order": {"agree": 19, "disagree": 0, "too_close_to_tell": 2}, "mean_difference": -0.00457, "mean_absolute_difference_as_percent_of_the_mean_size": 14.8, "mean_absolute_difference_in_changes_between_members_as_percent_of_their_mean_size": 25.7}, "rev-vdW-DF2 against r²SCAN+rVV10": {"on_each_member's_sign": {"agree": 7, "disagree": 0}, "on_each_pair's_order": {"agree": 19, "disagree": 0, "too_close_to_tell": 2}, "mean_difference": 0.00714, "mean_absolute_difference_as_percent_of_the_mean_size": 9.2, "mean_absolute_difference_in_changes_between_members_as_percent_of_their_mean_size": 14.9}, "RPBE+D3(0) against r²SCAN+rVV10": {"on_each_member's_sign": {"agree": 7, "disagree": 0}, "on_each_pair's_order": {"agree": 19, "disagree": 0, "too_close_to_tell": 2}, "mean_difference": -0.0266, "mean_absolute_difference_as_percent_of_the_mean_size": 20.7, "mean_absolute_difference_in_changes_between_members_as_percent_of_their_mean_size": 29.9}}}]}